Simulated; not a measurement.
{"formula": "U3Ni3Sb4", "space_group": "I-43d", "property": "a calculation that gave no result", "of": {"calculation": "harmonic phonons", "settings": {"functional": "r2SCAN", "listed": true}}, "method": {"name": "harmonic phonons, for the crystal as relaxed in r²SCAN", "program": "dft"}, "notes": ["The remaining notes are on the crystal's structure and ground state.", "A partly filled 5f shell has several states in r²SCAN, and a calculation can end in one that is up to 0.1 eV per atom above the lowest, with another gap and another ranking of the magnetic orders.", "The ground state's moments on uranium are the spins alone, without the orbital moments that spin–orbit coupling brings. The real moments on uranium, and their order, may be quite different, or they may vanish.", "The ground state's band edges weren't searched for again with spin–orbit coupling, so its gap with that may be too wide. The ground state's two gaps alone don't show whether spin–orbit coupling has inverted the bands.", "r²SCAN can choose the wrong magnetic order, or give one to a crystal that really has none."], "caution": "The crystal's structure or ground state is in some doubt; see the notes after the results.", "structure": {"cell": {"a": 9.433}, "sites": [["U", "12a", 0.375, 0, 0.25], ["Ni", "12b", 0.875, 0, 0.25], ["Sb", "16c", 0.0809, 0.0809, 0.0809]], "relaxed_in": "r²SCAN", "starting_structure": "a calculated one from the Materials Project"}, "ground_state": {"method": "r²SCAN", "program": "dft", "energy_above_hull_meV_per_atom": 0, "magnetic_order": "ferromagnetic", "kind_of_order_is_decided_in_this_method": false}, "notes_on_the_results": {"notes": ["No spectrum is given, since one of its calculations didn't finish.", "The remaining notes are on the crystal's structure and ground state.", "The magnetic order is undecided, since the lowest states are too close to rank with confidence.", "A distortion to a lower symmetry strains the crystal by up to 0.4% and shifts atoms by up to 0.02 Å, which is averaged out in the structure that is given.", "Without spin–orbit coupling, a narrow gap in r²SCAN of a compound of Sb, Te, Hg or Tl can be too wide as well as too narrow."]}, "run_times": {"this_calculation": ["r²SCAN single point (20 atoms, 128 k-points, spin-polarised): 33 min on 16 vCPUs (AMD EPYC).", "r²SCAN single point, 25 runs (spin-polarised): from 20 min (20 atoms, 128 k-points) to 4.2 h (40 atoms, 64 k-points) on 32 vCPUs, summing to 29 h.", "r²SCAN single point, with its SCF unconverged, 88 runs (spin-polarised): from 12 min (20 atoms, 128 k-points) to 1.9 h (40 atoms, 64 k-points) on 16 vCPUs, summing to 58 h.", "r²SCAN single point, out of memory (40 atoms, 64 k-points, spin-polarised): 2 s on 32 vCPUs (AMD EPYC).", "Together these used 1856 vCPU-hours."]}}